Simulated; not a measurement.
{"formula": "Ca2V2O7", "space_group": "C2/m", "property": "spin–orbit splittings at the band edges", "method": {"name": "r²SCAN with spin–orbit coupling", "program": "dft", "known_error": "In our tests on 11 semiconductors with no atom heavier than tellurium, r²SCAN's split-off energies were typically 5% under the measured ones (in Carrier and Wei, arXiv:cond-mat/0403409), while its gaps are usually too narrow, and its spin splittings have had only one test against measurement (Sakano et al., arXiv:1205.3005)."}, "notes": ["The bands, and so the gap, were made self-consistent with spin–orbit coupling, with no atom moved.", "The crystal has an inversion, which with time reversal keeps every level twofold, so no band's spins are split.", "Coordinates of k are in the reciprocal axes of the conventional cell.", "The remaining notes are on the crystal's structure and ground state.", "In our tests on thirteen oxides of pentavalent V, the gap in r²SCAN was from 13% narrower than the measured one to 30% wider, and more often wider."], "values": {"r²SCAN_gap_without_the_coupling_eV": 3.61, "r²SCAN_gap_with_the_coupling_eV": 3.61, "valence_top_at": "Γ", "conduction_bottom_at": "zone-boundary point k = (0.5, 0.5, 0)", "valence_spin_splitting_meV": 0, "valence_spin_splitting_coefficient_α_eV_Å": 0, "conduction_spin_splitting_meV": 0, "conduction_spin_splitting_coefficient_α_eV_Å": 0}, "measured": ["Measured on Ca2V2O7 (P-1): band gap 2.67 eV (powder, UV-visible absorption edge)."], "structure": {"cell": {"a": 7.221, "b": 9.262, "c": 4.951, "beta": 102.31}, "sites": [["Ca", "4g", 0, 0.3054, 0], ["V", "4i", 0.225, 0, 0.4105], ["O", "2c", 0, 0, 0.5], ["O", "4i", 0.3864, 0, 0.7123], ["O", "8j", 0.2408, 0.1503, 0.2227]], "relaxed_in": "r²SCAN", "starting_structure": "a calculated one from the Alexandria database"}, "ground_state": {"method": "r²SCAN", "program": "dft", "energy_above_hull_meV_per_atom": 0, "magnetic_order": "none"}, "notes_on_the_results": {"notes": ["Without the coupling, neither edge is a threefold level that lies clear of the other bands, so no split-off energy is given."]}, "run_times": {"this_property": ["r²SCAN+SOC single point with band energies (11 atoms, 60 k-points, with a search for the band edges over many further k-points): 10 s on 16 vCPUs (Intel Xeon)."]}}